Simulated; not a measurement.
{"formula": "C5H4O3N2", "space_group": "Cmc2_1", "property": "relaxed structure and formation energy", "method": {"name": "r²SCAN+rVV10", "program": "dft", "known_error": "On molecular and organic crystals with hydrogen in our tests, none with a Hubbard U, it put 14 formation energies 0.1 eV per atom below their measured enthalpies, and made volumes 5% too small, on average. Its competing phases and elements may have used any of our builds. Put on one zero, their energies agreed within 0.13 meV per atom in nine of ten, but about one magnetic run in fifty ended in another state."}, "notes": ["The hull is built from a list of measured and predicted phases of these elements, in the same method. Most of those were relaxed by a learned potential and then loosely by DFT, which in a few left the potential's cell as it was.", "The formation energy leaves out zero-point energy, which matters with so much hydrogen, and in our tests those of compounds rich in N–H bonds lay 0.06 to 0.19 eV per atom below their measured enthalpies.", "The cohesive energy is relative to free atoms, and not to free molecules.", "An organic compound can lie far above the hull and still keep, since its bonds change only over high barriers.", "A label such as C1 counts that element's sites, in the structure's order.", "The formation energy is relative to graphite, H₂ molecules, O₂ molecules and N₂ molecules.", "Our list of phases has no other structure of this formula, so none was compared.", "In a crystal of molecules, the gap in r²SCAN+rVV10 was typically 35 to 45% narrower than by G₀W₀ in our tests."], "caution": "Some of these results are doubtful; see the notes after them.", "values": {"formation_energy_eV_per_atom": -0.49, "energy_above_hull_meV_per_atom": 159, "cohesive_energy_eV_per_atom": 5.21, "band_gap_eV": 3.17, "gap_is_direct": false, "least_direct_gap_eV": 3.22, "density_g_per_cm3": 1.84, "volume_Å3_per_atom": 9.02, "magnetic_order": "none", "dimensions_of_bonding": 0, "is_polar": true, "nearest_neighbours_Å": {"H–N": 1.03, "C–H": 1.09, "C–O": 1.22, "C–C": 1.38}, "neighbours": {"C1": "1 O at 1.22 Å and 2 N at 1.36 and 1.39 Å", "C2": "1 H at 1.09 Å, 1 N at 1.33 Å and 1 C at 1.38 Å (N–C–C 122°)", "C3": "3 C (1 at 1.38, 1 at 1.44 and 1 at 1.45 Å)", "C4": "1 O at 1.23 Å, 1 N at 1.38 Å and 1 C at 1.45 Å", "C5": "1 H at 1.10 Å, 1 O at 1.23 Å and 1 C at 1.44 Å (O–C–C 125°)", "H1 and H4": "1 C at 1.09 to 1.10 Å", "H2 and H3": "1 N at 1.03 to 1.04 Å, facing 1 O at 1.76 to 1.82 Å (N–H···O 153 to 173°)", "O1, O2 and O3": "1 C at 1.22 to 1.23 Å", "N1 and N2": "1 H at 1.03 to 1.04 Å and 2 C at 1.33 to 1.39 Å (C–N–C 122 to 127°)"}, "lowest_mixture_of_other_formulas": [{"formula": "C3H3O3N3", "space_group": "C2/c", "share_of_atoms": 0.429, "formation_energy_eV_per_atom": -0.711, "structure_is_from": "the Materials Project"}, {"formula": "NH4HCO3", "space_group": "Pccn", "share_of_atoms": 0.357, "formation_energy_eV_per_atom": -0.965, "structure_is_from": "the Materials Project"}, {"formula": "C", "share_of_atoms": 0.214}], "energy_above_that_mixture_meV_per_atom": 159}, "measured": ["Measured at 298 K: a = 6.284 Å, b = 6.705 Å and c = 12.830 Å (Acta Crystallographica C, 2007; COD 2016262). The relaxed volume is 6.6% smaller. In the measured cell, the relaxed fractional coordinates put every atom but H within 0.06 Å of its measured place, and every H within 0.19 Å. A measured place of H is often rough, above all where it was found with X-rays, which hardly see H and put it too near the atom that it is bonded to.", "Measured: volume 9.65 Å³/atom (298 K, diffraction)."], "structure": {"cell": {"a": 5.944, "b": 6.685, "c": 12.71}, "sites": [["C", "4a", 0, 0.0682, 0], ["C", "4a", 0, 0.1122, 0.1864], ["C", "4a", 0, 0.3178, 0.1784], ["C", "4a", 0, 0.4073, 0.0742], ["C", "4a", 0, 0.432, 0.2747], ["H", "4a", 0, 0.039, 0.2627], ["H", "4a", 0, 0.1607, 0.6086], ["H", "4a", 0, 0.3248, 0.9156], ["H", "4a", 0, 0.3413, 0.3472], ["O", "4a", 0, 0.0408, 0.4234], ["O", "4a", 0, 0.3837, 0.7804], ["O", "4a", 0, 0.4127, 0.5537], ["N", "4a", 0, 0.0069, 0.6022], ["N", "4a", 0, 0.2718, 0.9924]], "relaxed_in": "r²SCAN+rVV10", "before_relaxation": {"source": "a measured one from the Crystallography Open Database", "space_group": "Cmc2_1", "cell": {"a": 6.284, "b": 6.705, "c": 12.83}, "sites": [["C", "4a", 0, 0.0662, 0], ["C", "4a", 0, 0.1092, 0.1844], ["C", "4a", 0, 0.3117, 0.1779], ["C", "4a", 0, 0.4038, 0.075], ["C", "4a", 0, 0.4268, 0.2741], ["H", "4a", 0, 0.0475, 0.2537], ["H", "4a", 0, 0.1418, 0.6094], ["H", "4a", 0, 0.3198, 0.9296], ["H", "4a", 0, 0.3523, 0.3398], ["O", "4a", 0, 0.0396, 0.4239], ["O", "4a", 0, 0.3923, 0.7796], ["O", "4a", 0, 0.418, 0.5556], ["N", "4a", 0, 0.0102, 0.6004], ["N", "4a", 0, 0.2684, 0.9935]]}}, "notes_on_the_results": {"notes": ["DFT reaches this structure both by itself and after a learned potential has taken the relaxation's first steps. No distortion of lower symmetry was looked for, except any that an order of spins or orbitals brings, so the crystal may be unstable against one.", "In a separate calculation of its elastic constants at 0 K, a strain lowered the structure's energy, so it came out mechanically unstable. These values are for it undistorted.", "Its volume ends 7% smaller than in the measured structure from which it began. The calculation leaves out thermal and zero-point expansion.", "The strongest bonds, judged by their lengths, form separate C₅H₄O₃N₂ groups, and the shortest contact between those is H–O at 1.76 Å. Between atoms other than H it is O–N at 2.78 Å.", "The relaxed crystal is itself among the listed phases, and the Materials Project or the COD lists a sample in its space group.", "No moments survive from a start with parallel spins.", "The band gap is indirect, from the zone-boundary point k = (0.5, 0.5, 0) to Γ. The least direct gap lies at Γ. Here k is in the reciprocal axes of the conventional cell."]}, "run_times": {"relaxation_and_ground_state": ["r²SCAN+rVV10 single point, 2 runs (28 atoms, 32 k-points, spin-polarised): 21 to 23 s each on 4 vCPUs (AMD EPYC).", "r²SCAN+rVV10 relaxation, 4 runs (28 atoms): from 8 s (30 k-points, 4 steps) to 14 s (32 k-points, 11 steps) on 16 vCPUs (AMD EPYC), summing to 45 s.", "r²SCAN+rVV10 single point with band energies, 3 runs (28 atoms, 48 k-points): from 7 s (bands at 17 k-points) to 13 s (bands at 69 k-points) on 16 vCPUs (AMD EPYC), summing to 28 s.", "Together these used 22 vCPU-minutes."]}}